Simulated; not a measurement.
{"formula": "Nb4GaC3", "space_group": "P6_3/mmc", "property": "surface energy and work function", "of": {"face": "(1 0 -1 1)", "terminations": ["Nb, with C (out of NbC) at 1.04 Å, Ga (out of NbGa) at 1.56 Å, Nb (out of NbGa) at 2.09 Å, Nb at 2.22 Å, Nb at 2.71 Å, C at 2.99 Å, C at 3.14 Å, NbC at 3.75 Å, NbGa at 4.24 Å, C at 4.50 Å, Nb (out of NbGa) at 4.80 Å and Nb at 4.93 Å beneath it as cut", "Ga (out of NbGa), with Nb at 0.66 Å, Nb at 1.15 Å, C at 1.43 Å, NbC at 2.19 Å, Ga (out of NbGa) at 2.71 Å, C at 2.94 Å, Nb (out of NbGa) at 3.24 Å, Nb at 3.37 Å, Nb (out of NbC) at 3.69 Å, Nb at 3.87 Å, C at 4.14 Å, C at 4.30 Å, C at 4.45 Å and NbC at 4.90 Å beneath it as cut"]}, "method": {"name": "r²SCAN on a slab", "program": "dft", "known_error": "In our r²SCAN tests, work functions were 0.2 eV too low on average and up to 0.7 (37 faces of 16 crystals), and five elements' mean surface energies within 21% of measurement; compounds' are untested."}, "notes": ["The surface stress is rough: in our test on one face of a metal, it went from 0.8 to 1.9 N/m with the mesh and the thickness.", "The cut isn't flat, but goes round some atoms.", "The cut breaks 36.9 Nb–Nb (3.06 to 3.24 Å), 15.8 Nb–C (2.17 to 2.26 Å), 6.6 Nb–Ga (2.85 Å) and 5.3 Ga–Ga (3.15 Å) bonds per nm², for the two new faces together.", "The slab's two sides differ, so its energy and stress are their means, and any pair of numbers is in the order of the terminations.", "The slab is bare and stoichiometric. A learned potential (PET-OMat) chose its cut and starting positions, from which r²SCAN relaxed it, with its middle held. A reconstruction may have been missed, and no other thickness was tried."], "values": {"mean_surface_energy_J_per_m2": 2.31, "work_function_eV": [3.44, 3.87], "mean_tensile_surface_stress_averaged_over_directions_N_per_m": 3.1, "outer_atoms_move_out_from_slab_middle_A": [{"Nb": -0.28}, {"Ga": -0.13}]}, "structure": {"cell": {"a": 3.153, "c": 23.933}, "sites": [["Nb", "4e", 0, 0, 0.1586], ["Nb", "4f", "1/3", "2/3", 0.0559], ["Ga", "2c", "1/3", "2/3", 0.25], ["C", "2a", 0, 0, 0], ["C", "4f", "1/3", "2/3", 0.6096]], "relaxed_in": "r²SCAN", "starting_structure": "a calculated one, made by putting other elements into a structure from the Materials Project or the Crystallography Open Database and relaxing it with the learned potential PET-OMat", "slab": {"atoms": 64, "thickness_A": 10.9, "surface_cell": {"a": 3.15, "b": 24.14, "gamma": 86.3}}}, "ground_state": {"method": "r²SCAN", "program": "dft", "energy_above_hull_meV_per_atom": 0, "magnetic_order": "none"}, "run_times": {"this_property": ["The learned potential PET-OMat, first guess at the structure, which DFT may not use (16 atoms): 11 s on 4 vCPUs (AMD EPYC).", "The learned potential PET-OMat, screening and relaxations of candidate slabs, 4 runs: from 35 s (at most 112 atoms, 1 face) to 4.1 min (at most 112 atoms, 12 faces) on 16 vCPUs (AMD EPYC), summing to 7.9 min.", "r²SCAN relaxation in a fixed cell, 2 runs (64 atoms, 24 k-points, cell with vacuum): 92 s (6 steps) and 3.4 min (7 steps) on 16 vCPUs (AMD EPYC).", "r²SCAN relaxation in a fixed cell (16 atoms, 144 k-points, cell with vacuum, 4 steps): 21 s on 4 vCPUs (AMD EPYC 9R45).", "r²SCAN single point, 5 runs: from 19 s (16 atoms, 972 k-points) to 4.3 min (64 atoms, 54 k-points, cell with vacuum) on 4 vCPUs, summing to 9.8 min.", "r²SCAN single point (64 atoms, 54 k-points, cell with vacuum): 3.6 min on 16 vCPUs (AMD EPYC).", "Together these used 5.1 vCPU-hours.", "These runs were for 3 cuts of its faces together."]}}